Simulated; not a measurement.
{"formula": "Cs2NaFeCl6", "space_group": "Fm-3m", "property": "the optical frequencies, with the atoms that move in each", "method": {"name": "lattice dynamics at Γ, starting from the crystal as relaxed in r²SCAN+D4", "program": "our DFT code", "run_in": "r²SCAN+D4", "as_run": ["Our DFT code calculated the vibrations at Γ from displacements in r²SCAN+D4, for the relaxed crystal, in its magnetic order and averaged over that order's domains."], "in_general": "The harmonic frequencies at the zone centre of the primitive cell are calculated in the ground state's own method and magnetic order, for a metal or an insulator. They leave out the longitudinal shift, anharmonicity and the rest of the zone, so they can't show that a crystal is stable. Against 15 or more crystals' measurements, r²SCAN's and HSE06's highest frequency was typically 2 or 3% off, more if soft. Our DFT code gives the force constants, or VASP the forces on displaced atoms, from which our own scripts take them. The scripts impose the crystal's symmetry and the acoustic sum rule, and find the modes."}, "notes": ["Our DFT code calculated the vibrations at Γ from displacements in r²SCAN+D4, for the relaxed crystal, in its magnetic order and averaged over that order's domains."], "values": {"lowest_optical_vibration_at_Γ_in_cm⁻¹": 54, "highest_vibration_at_Γ_without_the_longitudinal_shift_in_cm⁻¹": 291}, "structure": {"cell": {"a": 10.317}, "sites": [["Cs", "8c", 0.25, 0.25, 0.25], ["Na", "4a", 0, 0, 0], ["Fe", "4b", 0.5, 0.5, 0.5], ["Cl", "24e", 0.2676, 0, 0]], "relaxed_in": "r²SCAN+D4", "starting_structure": "a measured one from the Crystallography Open Database"}, "notes_on_the_results": {"notes": ["Optical vibrations at Γ in cm⁻¹, each with the element that has the largest share of its kinetic energy: 54 (×3, 99% Cs), 60 (×3, 100% Cl), 71 (×3, 52% Cs), 111 (×3, 100% Cl), 133 (×3, 49% Na), 162 (×3, 99% Cl), 176 (×2, 100% Cl), 194 (×3, 41% Na), 249 (×3, 65% Cl), 291 (100% Cl). In a polar crystal these are the transverse frequencies.", "Each element's frequency in cm⁻¹, if one of its atoms moved in every primitive cell, all in step, with the other atoms held, as a root mean square over sites and directions: Cs 55, Na 156, Fe 191 and Cl 158. The root mean square of all the frequencies at Γ, with the three acoustic ones as zero, is 147 cm⁻¹."]}, "run_times": {"this_calculation": ["Our DFT code, r²SCAN+D4 finite-difference Γ-point phonons with their ground state (20 atoms, 36 k-points, spin-polarised): 9.0 min on 16 vCPUs (AMD EPYC)."]}}